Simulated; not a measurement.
{"material": "amorphous Ni₈₀Si₂₀", "nominal_atomic_percent": {"Ni": 80.0, "Si": 20.0}, "how_its_cells_were_made": "The learned potential PET-MAD-S 1.6 cooled 6 melts of about 100 atoms (starting temperature 1700 to 1900 K) at 19 to 57 K/ps, with its pressure corrected to DFT's, to 45% of their starting temperature, and then to 300 K in a few ps. VASP, in r²SCAN at one k-point, with collinear spin from a ferromagnetic start, then relaxed each glass's atoms and volume at 0 K. So fast a quench leaves more disorder than a real glass has, and the composition may really crystallise or unmix.", "cell": "Number 3 of 5. One cell's values scatter about the glass's.", "atoms_in_the_cell": {"Ni": 80, "Si": 20}, "structure": {"method": "A learned potential's quench, relaxed in r²SCAN by VASP.", "cubic_cell_side_angstrom": 10.256, "positions_angstrom": {"Ni": [[4.25, 0.39, 8.79], [6.27, 5.7, 3.24], [4.28, 6.27, 1.91], [7.65, 3.24, 7.03], [4.57, 9.51, 6.23], [7.56, 2.81, 9.45], [7.45, 7.15, 4.7], [7.83, 4.63, 0.89], [6.64, 0.41, 9.74], [7.4, 8.74, 0.81], [2.03, 9.95, 9.5], [3.83, 9.02, 2.74], [2.54, 7.69, 8.97], [3.74, 3.34, 8.59], [3.64, 3.95, 6.02], [6.29, 3.77, 5.02], [1.41, 3.89, 9.86], [4.01, 1.61, 6.77], [6.5, 1.87, 3.36], [7.42, 9.5, 3.2], [0.34, 0.43, 6.7], [9.55, 6.69, 5.94], [1.51, 3.97, 7.44], [10.25, 3.37, 3.38], [2.46, 9.46, 7.22], [6.4, 1.33, 5.87], [5.08, 7.76, 4.43], [3.9, 6.66, 7.0], [8.68, 0.32, 5.09], [8.16, 6.99, 2.36], [7.4, 5.66, 6.56], [5.52, 4.49, 7.5], [5.12, 0.09, 4.06], [4.56, 6.25, 9.43], [8.45, 9.15, 8.92], [9.36, 8.36, 4.12], [5.78, 0.18, 1.68], [1.56, 6.45, 6.79], [2.29, 8.44, 1.03], [0.37, 8.41, 7.88], [9.6, 2.71, 0.88], [6.44, 9.81, 7.63], [5.82, 3.83, 1.83], [2.79, 0.41, 5.02], [1.99, 5.0, 2.79], [4.76, 8.51, 0.34], [8.77, 6.76, 0.08], [3.53, 0.27, 0.95], [0.04, 4.96, 1.37], [6.64, 7.67, 9.03], [9.92, 2.56, 8.55], [2.84, 8.26, 5.12], [0.14, 8.58, 0.03], [0.56, 1.16, 4.28], [8.79, 4.53, 5.16], [8.52, 8.76, 6.57], [8.78, 0.49, 0.42], [9.55, 4.81, 7.43], [4.32, 4.32, 3.55], [6.36, 6.4, 0.77], [0.38, 7.21, 2.03], [9.9, 2.65, 6.16], [7.94, 3.88, 3.02], [8.33, 0.97, 7.66], [0.53, 6.24, 9.12], [8.92, 1.24, 2.77], [2.23, 6.12, 0.61], [6.12, 7.57, 6.71], [1.63, 2.75, 1.75], [4.19, 2.09, 2.39], [7.38, 5.29, 8.85], [3.61, 4.11, 0.82], [0.8, 0.45, 1.25], [1.9, 1.62, 8.17], [1.02, 4.59, 5.2], [2.43, 2.9, 3.98], [1.3, 9.17, 3.32], [3.14, 5.93, 4.79], [5.15, 2.14, 0.1], [1.01, 6.84, 4.41]], "Si": [[6.71, 9.31, 5.34], [5.63, 4.32, 9.89], [0.7, 8.79, 5.64], [9.43, 9.22, 2.03], [5.92, 1.97, 8.05], [4.57, 2.26, 4.67], [5.34, 5.73, 5.44], [1.85, 2.25, 6.01], [2.57, 7.22, 2.93], [2.39, 0.82, 2.84], [9.61, 5.66, 3.46], [7.3, 2.07, 1.3], [5.91, 7.98, 2.36], [9.4, 4.45, 9.62], [2.77, 2.04, 10.2], [8.73, 7.0, 8.05], [4.59, 8.44, 8.29], [10.25, 0.33, 8.97], [8.22, 2.41, 4.73], [2.69, 5.42, 8.6]]}}, "density": {"method": "The volume that VASP's r²SCAN gave after the learned potential's quench.", "known_error": "Against 31 measured amorphous metals it was 3% high on average, and its root-mean-square error in a change was 9%.", "g_per_cm3": 8.09}}